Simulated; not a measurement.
{"formula": "Au6Ga2Al", "space_group": "C2/m", "property": "relaxed structure and formation energy", "method": {"name": "r²SCAN", "program": "dft", "known_error": "On alloys and other crystals with few anions or none in our tests, it missed measured formation enthalpies by 0.05 eV per atom and volumes by 1.5% on average. Its competing phases and elements may have used any of our builds. Put on one zero, their energies agreed within 0.13 meV per atom in nine of ten, but about one magnetic run in fifty ended in another state."}, "notes": ["A learned potential took the relaxation's first steps, and DFT finished it. No distortion of lower symmetry was looked for, except any that an order of spins or orbitals brings, so the crystal may be unstable against one.", "The values with spin–orbit coupling rest on a further run, with no atom moved. All the others leave it out.", "The hull is built from a list of measured and predicted phases of these elements, in the same method. Most of those were relaxed by a learned potential and then loosely by DFT, which in a few left the potential's cell as it was.", "In our tests the cohesive energies of 22 transition metals missed by 0.4 eV per atom on average, and a compound carries its elements' errors in proportion.", "The states at the Fermi level are averaged over about 0.1 eV.", "A label such as Au1 counts that element's sites, in the structure's order.", "The formation energy is relative to fcc Au, α-Ga and fcc Al.", "Our list of phases has no other structure of this formula, so none was compared."], "values": {"formation_energy_eV_per_atom": -0.154, "energy_above_hull_meV_per_atom": 63, "cohesive_energy_eV_per_atom": 3.47, "band_gap_eV": 0.0, "states_at_fermi_level_per_eV_per_atom": 0.31, "unenhanced_sommerfeld_coefficient_mJ_per_K2_per_mol_of_atoms": 0.73, "density_g_per_cm3": 13.95, "volume_Å3_per_atom": 17.83, "magnetic_order": "none", "formation_energy_with_spin_orbit_eV_per_atom": -0.159, "band_gap_with_spin_orbit_eV": 0.0, "states_at_fermi_level_with_spin_orbit_per_eV_per_atom": 0.32, "dimensions_of_bonding": 3, "is_polar": false, "nearest_neighbours_Å": {"Au–Ga": 2.61, "Au–Al": 2.7}, "neighbours": {"Au1": "2 Ga at 2.68 and 2.73 Å, 1 Al at 2.72 Å and 8 Au at 2.86 to 3.08 Å", "Au2": "3 Ga (2 at 2.61 and 1 at 2.65 Å), 1 Al at 2.74 Å and 5 Au at 2.88 to 3.16 Å", "Au3": "2 Al at 2.70 Å, 6 Au at 2.79 to 3.16 Å and 3 Ga (2 at 2.88 and 1 at 3.46 Å)", "Ga": "8 Au (7 at 2.61 to 2.88 and 1 at 3.46 Å), 1 Al at 2.85 Å and 3 Ga (1 at 3.39 and 2 at 3.40 Å)", "Al": "8 Au (4 at 2.70, 2 at 2.72 and 2 at 2.74 Å) and 2 Ga at 2.85 Å"}, "lowest_mixture_of_other_formulas": [{"formula": "Au3Ga2", "space_group": "Pnma", "share_of_atoms": 0.556, "formation_energy_eV_per_atom": -0.187, "structure_is_from": "Alexandria"}, {"formula": "Au8Al3", "space_group": "R-3c", "share_of_atoms": 0.306, "formation_energy_eV_per_atom": -0.274, "structure_is_from": "the Materials Project"}, {"formula": "Au4Al", "space_group": "P2_13", "share_of_atoms": 0.139, "formation_energy_eV_per_atom": -0.212, "structure_is_from": "the Materials Project"}], "energy_above_that_mixture_meV_per_atom": 63}, "structure": {"cell": {"a": 11.667, "b": 4.617, "c": 7.508, "beta": 127.48}, "sites": [["Au", "4i", 0.162, 0, 0.851], ["Au", "4i", 0.2933, 0, 0.3289], ["Au", "4i", 0.4949, 0, 0.1805], ["Ga", "4i", 0.1313, 0, 0.467], ["Al", "2a", 0, 0, 0]], "relaxed_in": "r²SCAN", "before_relaxation": {"source": "a calculated one from the Alexandria database", "space_group": "C2/m", "cell": {"a": 11.664, "b": 4.661, "c": 7.687, "beta": 127.7}, "sites": [["Au", "4i", 0.1632, 0, 0.8534], ["Au", "4i", 0.295, 0, 0.3286], ["Au", "4i", 0.4972, 0, 0.1807], ["Ga", "4i", 0.1328, 0, 0.4695], ["Al", "2a", 0, 0, 0]]}}, "notes_on_the_results": {"notes": ["No lower state came from starting with parallel spins."]}, "run_times": {"relaxation_and_ground_state": ["The learned potential PET-MAD, first guess at the structure, which DFT may not use (9 atoms): 9 s on 4 vCPUs (AMD EPYC).", "r²SCAN single point, 2 runs (9 atoms): 12 s (240 k-points, light settings) and 17 s (60 k-points, spin-polarised) on 4 vCPUs (AMD EPYC).", "r²SCAN single point, 3 runs (9 atoms): from 8 s (240 k-points, spin-polarised, light settings) to 11 s (576 k-points) on 16 vCPUs (AMD EPYC), summing to 29 s.", "r²SCAN relaxation, 2 runs (9 atoms, 7 steps): 19 s (240 k-points) and 28 s (576 k-points) on 16 vCPUs (AMD EPYC).", "r²SCAN single point with band energies (9 atoms, 288 k-points, bands at 386 k-points): 18 s on 16 vCPUs (AMD EPYC).", "r²SCAN single point with density of states (9 atoms, 144 k-points, 1,152-point k-mesh for the density of states): 18 s on 16 vCPUs (AMD EPYC).", "r²SCAN+SOC single point with density of states (9 atoms, 144 k-points, 1,152-point k-mesh for the density of states): 37 s on 16 vCPUs (AMD EPYC).", "Together these used 42 vCPU-minutes."]}}